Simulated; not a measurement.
{"formula": "Sc4PdC2", "space_group": "Cmcm", "property": "magnetic ground state among collinear orders", "method": {"name": "r²SCAN", "program": "dft", "known_error": "On metals with no moment on V to Ni or in an f shell in our tests, it told rightly whether a magnet has a net moment or is an antiferromagnet in 4 of 7, gave moments to 7 of 18 that have no magnetic order, and made weak magnets' moments several times too large. Its competing phases and elements may have used any of our builds. Put on one zero, their energies agreed within 0.13 meV per atom in nine of ten, but about one magnetic run in fifty ended in another state."}, "notes": ["The moments are spins alone, and a site's is that within a sphere whose radius is about 0.4 of its atom's shortest bond.", "A label such as Sc1 counts that element's sites, in the structure's order.", "The polarisation is averaged over about 0.1 eV."], "caution": "Some of these results are doubtful; see the notes after them.", "values": {"magnetic_order": "ferromagnetic", "kind_of_order_is_decided_in_this_method": false, "net_moment_μB_per_formula_unit": 1.5, "magnetisation_T": 0.15, "site_moments_μB": {"Sc1": 0.1, "Sc2": 0.19, "Sc3": 0.11}, "spin_polarisation_at_fermi_level_percent": 50, "list_of_orders": [{"order": "parallel spins", "energy_meV_per_magnetic_atom": 0}, {"order": "spins opposed in half of the Sc2–Sc2 pairs at 6.15 Å and none at 6.80 Å", "energy_meV_per_magnetic_atom": 3.1}, {"order": "parallel spins (0.1 μB on Sc)", "energy_meV_per_magnetic_atom": 3.8}, {"order": "spins opposed in all of the Sc2–Sc2 pairs at 6.80 Å (0.2 μB on only half of the Sc)", "energy_meV_per_magnetic_atom": 4.2}]}, "structure": {"cell": {"a": 3.412, "b": 11.204, "c": 11.858}, "sites": [["Sc", "4a", 0, 0, 0], ["Sc", "4c", 0, 0.4305, 0.25], ["Sc", "8f", 0, 0.2627, 0.6038], ["Pd", "4c", 0, 0.1155, 0.25], ["C", "8f", 0, 0.3658, 0.0631]], "relaxed_in": "r²SCAN", "starting_structure": "a calculated one from the Alexandria database"}, "ground_state": {"method": "r²SCAN", "program": "dft", "energy_above_hull_meV_per_atom": 75}, "notes_on_the_results": {"notes": ["By their coarse meshes of k-points, the list's energies can be several meV off.", "The magnetic order is undecided, since the lowest states are too close to rank with confidence. One of them has opposed spins and no net moment, and the values are for another. DFT often gives a metal weak moments that the real one lacks, so this one's may not be real.", "No state is clearly lower than this one, of those found from 13 collinear starts. The list's distances and energies, per Sc, are from rougher runs with fewer k-points, on the structure relaxed from parallel spins. With the two compared states relaxed and with the full k-points, the best other state lies 3.0 meV per Sc higher. The list leaves out further states, from +5.7 up. One rougher run, whose opposed spins are slight within the atomic spheres, ended 1.3 meV per Sc below parallel spins, and isn't counted among the other states."]}}